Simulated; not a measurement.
{"formula": "ZrNbTc2", "space_group": "P4/mmm", "property": "plasma frequency and Fermi velocity", "method": {"name": "r²SCAN", "program": "The DFT code and BoltzTraP2 26.3.1", "known_error": "In our tests on 28 metals, its plasma frequencies missed the measured ones by 13% in the median and were mostly too high, most of all in the magnets Fe and FeSn, at 1.7 and 2.6 times the measured."}, "notes": ["BoltzTraP2 interpolated the bands from 1738 irreducible k-points. The sums over the Fermi surface are at 300 K, without spin–orbit coupling. The plasma frequency is Drude's, unscreened. All electrons are taken to have one mean free path λ, which isn't calculated. Correlations that make electrons heavier are left out."], "structure": {"cell": {"a": 3.217, "c": 6.483}, "sites": [["Zr", "1a", 0, 0, 0], ["Nb", "1b", 0, 0, 0.5], ["Tc", "2h", 0.5, 0.5, 0.261]], "relaxed_in": "r²SCAN", "starting_structure": "a calculated one from the Open Quantum Materials Database"}, "values": {"plasma_frequency_eV": 6.53, "rms_fermi_velocity_1e5_m_per_s": 6.07, "resistivity_times_mean_free_path_1e-16_ohm_m2": 8.51, "lowest_plasma_frequency_eV": 6.46, "highest_plasma_frequency_eV": 6.57, "resistivity_times_mean_free_path_along_best_axis_1e-16_ohm_m2": 8.34, "resistivity_times_mean_free_path_along_worst_axis_1e-16_ohm_m2": 8.86}, "ground_state": {"method": "r²SCAN", "program": "dft", "energy_above_hull_meV_per_atom": 0, "magnetic_order": "none"}, "notes_on_the_results": {"notes": ["The plasma frequency is 6.57 eV in the ab plane and 6.46 along c, with a root mean square of 6.53. On their own k-mesh, these sums have 0.74 states per eV and atom at the Fermi level.", "The resistivity times λ is 8.34 × 10⁻¹⁶ Ω m² in the ab plane and 8.86 along c, with a harmonic mean of 8.51."]}, "run_times": {"this_property": ["r²SCAN single point with band energies, 6 runs (4 atoms, 648 k-points): from 5 s (bands at 108 k-points) to 9 s (bands at 664 k-points) on 4 vCPUs (AMD EPYC), summing to 38 s.", "r²SCAN single point with band energies (4 atoms, 648 k-points, bands at 1,738 k-points): 12 s on 16 vCPUs (Intel Xeon).", "BoltzTraP2, band interpolation and Boltzmann transport, 4 runs (4 atoms, 5 bands): from 14 s (108 irreducible k-points) to 34 s (1,738 irreducible k-points) on 4 vCPUs (AMD EPYC), summing to 80 s.", "Together these used 11 vCPU-minutes."]}}